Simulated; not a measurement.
{"formula": "La5CuGa4", "space_group": "P4/mmm", "property": "plasma frequency and Fermi velocity", "method": {"name": "r²SCAN", "program": "The DFT code and BoltzTraP2 26.3.1", "known_error": "In our tests on 28 metals, its plasma frequencies missed the measured ones by 13% in the median and were mostly too high, most of all in the magnets Fe and FeSn, at 1.7 and 2.6 times the measured."}, "notes": ["BoltzTraP2 interpolated the bands from 546 irreducible k-points. The sums over the Fermi surface are at 300 K, without spin–orbit coupling. The plasma frequency is Drude's, unscreened. All electrons are taken to have one mean free path λ, which isn't calculated. Correlations that make electrons heavier are left out."], "structure": {"cell": {"a": 3.701, "c": 19.216}, "sites": [["La", "1a", 0, 0, 0], ["La", "2g", 0, 0, 0.2028], ["La", "2g", 0, 0, 0.4038], ["Cu", "1d", 0.5, 0.5, 0.5], ["Ga", "2h", 0.5, 0.5, 0.1011], ["Ga", "2h", 0.5, 0.5, 0.306]], "relaxed_in": "r²SCAN", "starting_structure": "a calculated one from the Alexandria database"}, "values": {"plasma_frequency_eV": 3.16, "rms_fermi_velocity_1e5_m_per_s": 3.62, "resistivity_times_mean_free_path_1e-16_ohm_m2": 22.4, "lowest_plasma_frequency_eV": 2.71, "highest_plasma_frequency_eV": 3.37, "resistivity_times_mean_free_path_along_best_axis_1e-16_ohm_m2": 19.5, "resistivity_times_mean_free_path_along_worst_axis_1e-16_ohm_m2": 31.9}, "ground_state": {"method": "r²SCAN", "program": "dft", "energy_above_hull_meV_per_atom": 79, "magnetic_order": "none"}, "notes_on_the_results": {"notes": ["The plasma frequency is 3.37 eV in the ab plane and 2.71 along c, with a root mean square of 3.16. On their own k-mesh, these sums have 0.77 states per eV and atom at the Fermi level.", "The resistivity times λ is 19.5 × 10⁻¹⁶ Ω m² in the ab plane and 31.9 along c, with a harmonic mean of 22.4."]}, "run_times": {"this_property": ["r²SCAN single point with band energies (10 atoms, 162 k-points, bands at 45 k-points): 19 s on 4 vCPUs (AMD EPYC).", "r²SCAN single point with band energies, 6 runs (10 atoms, 162 k-points): from 16 s (bands at 100 k-points) to 41 s (bands at 320 k-points) on 16 vCPUs (AMD EPYC), summing to 2.7 min.", "BoltzTraP2, band interpolation and Boltzmann transport, 4 runs (10 atoms): from 6 s (10 bands, 45 irreducible k-points) to 9 s (11 bands, 546 irreducible k-points) on 4 vCPUs (AMD EPYC), summing to 27 s.", "Together these used 47 vCPU-minutes."]}}